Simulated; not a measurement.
{"formula": "Sr2MgPt4Si3", "space_group": "P-4m2", "property": "relaxed structure and formation energy", "method": {"name": "r²SCAN", "program": "our DFT code", "known_error": "On alloys and other crystals with few anions or none in our tests, it missed measured formation enthalpies by 0.05 eV per atom and volumes by 1.5% on average. Its competing phases and elements may have used any of our builds. Put on one zero, their energies agreed within 0.13 meV per atom in nine of ten, but about one magnetic run in fifty ended in another state."}, "notes": ["A learned potential took the relaxation's first steps, and DFT finished it. No distortion of lower symmetry was looked for, except any that an order of spins or orbitals brings, so the crystal may be unstable against one.", "The values with spin–orbit coupling rest on a further run, with no atom moved. All the others leave it out. In our tests on six compounds, our DFT code and VASP differed by 0.01 eV per atom on average in the coupling's effect on the formation energy.", "The hull is built from a list of measured and predicted phases of these elements, in the same method. Most of those were relaxed by a learned potential and then loosely by DFT, which in a few left the potential's cell as it was.", "In our tests the cohesive energies of 22 transition metals missed by 0.4 eV per atom on average, and a compound carries its elements' errors in proportion.", "The states at the Fermi level are averaged over about 0.1 eV.", "A label such as Pt1 counts that element's sites, in the structure's order.", "The formation energy is relative to fcc Sr (ferromagnetic in r²SCAN, unlike the real metal; the moments lower that metal by about 8 meV per Sr atom), hcp Mg, fcc Pt and diamond Si.", "Our list of phases has no other structure of this formula, so none was compared."], "structure": {"cell": {"a": 4.329, "c": 10.092}, "sites": [["Sr", "2g", 0, 0.5, 0.2525], ["Mg", "1a", 0, 0, 0], ["Pt", "1c", 0.5, 0.5, 0.5], ["Pt", "1d", 0, 0, 0.5], ["Pt", "2g", 0, 0.5, 0.8614], ["Si", "1b", 0.5, 0.5, 0], ["Si", "2g", 0, 0.5, 0.6216]], "relaxed_in": "r²SCAN", "before_relaxation": {"source": "a calculated one from the Alexandria database", "space_group": "P-4m2", "cell": {"a": 4.359, "c": 10.159}, "sites": [["Sr", "2g", 0, 0.5, 0.2525], ["Mg", "1a", 0, 0, 0], ["Pt", "1c", 0.5, 0.5, 0.5], ["Pt", "1d", 0, 0, 0.5], ["Pt", "2g", 0, 0.5, 0.8605], ["Si", "1b", 0.5, 0.5, 0], ["Si", "2g", 0, 0.5, 0.6203]]}}, "values": {"formation_energy_eV_per_atom": -0.961, "energy_above_hull_meV_per_atom": 52, "cohesive_energy_eV_per_atom": 5.16, "band_gap_eV": 0.0, "states_at_fermi_level_per_eV_per_atom": 0.54, "unenhanced_sommerfeld_coefficient_mJ_per_K2_per_mol_of_atoms": 1.26, "density_g_per_cm3": 9.34, "volume_Å3_per_atom": 18.91, "magnetic_order": "none", "formation_energy_with_spin_orbit_eV_per_atom": -0.94, "band_gap_with_spin_orbit_eV": 0.0, "states_at_fermi_level_with_spin_orbit_per_eV_per_atom": 0.5, "dimensions_of_bonding": 3, "is_polar": false, "nearest_neighbours_Å": {"Pt–Si": 2.42, "Mg–Pt": 2.58, "Sr–Pt": 3.27}, "neighbours": {"Sr": "8 Pt (4 at 3.27 and 4 at 3.31 Å), 6 Si (4 at 3.31 and 2 at 3.34 Å) and 2 Mg at 3.34 Å [1 more Si at 3.73 Å]", "Mg": "4 Pt at 2.58 Å, 4 Si at 3.06 Å and 4 Sr at 3.34 Å [distorted cuboctahedron]", "Pt1 and Pt2": "4 Si at 2.49 Å, 4 Pt at 3.06 Å and 4 Sr at 3.31 Å", "Pt3": "3 Si (1 at 2.42 and 2 at 2.58 Å), 2 Mg at 2.58 Å and 4 Sr at 3.27 Å", "Si1": "4 Pt at 2.58 Å, 4 Mg at 3.06 Å and 4 Sr at 3.34 Å [distorted cuboctahedron]", "Si2": "5 Pt (1 at 2.42 and 4 at 2.49 Å) and 4 Sr at 3.31 Å [1 more Sr at 3.73 Å]"}, "shortest_distances_of_other_pairs_Å": {"Si–Si": 3.92}, "lowest_mixture_of_other_formulas": [{"formula": "SrPt2Si2", "space_group": "C2/c", "share_of_atoms": 0.5, "formation_energy_eV_per_atom": -1.004, "structure_is_from": "our own calculations"}, {"formula": "SrPtSi", "space_group": "P2_13", "share_of_atoms": 0.3, "formation_energy_eV_per_atom": -1.095, "structure_is_from": "the Materials Project"}, {"formula": "MgPt", "space_group": "P4/mmm", "share_of_atoms": 0.2, "formation_energy_eV_per_atom": -0.912, "structure_is_by_analogy": true}], "energy_above_that_mixture_meV_per_atom": 52}, "notes_on_the_results": {"notes": ["No lower state came from starting with parallel or opposed spins."]}, "run_times": {"relaxation_and_ground_state": ["The learned potential PET-MAD, first guess at the structure, which DFT may not use (10 atoms): 12 s on 4 vCPUs (AMD EPYC).", "Our DFT code, r²SCAN single point, 12 runs (10 atoms): from 14 s (192 k-points, light settings) to 31 s (192 k-points, spin-polarised, light settings) on 4 vCPUs (AMD EPYC), summing to 4.3 min.", "Our DFT code, r²SCAN single point, 2 runs (20 atoms, spin-polarised, light settings): 12 s (98 k-points) and 21 s (128 k-points) on 16 vCPUs (AMD EPYC).", "Our DFT code, r²SCAN relaxation (10 atoms, 196 k-points, 5 steps): 25 s on 4 vCPUs (AMD EPYC).", "Our DFT code, r²SCAN single point with band energies (10 atoms, 256 k-points, bands at 126 k-points): 15 s on 16 vCPUs (AMD EPYC).", "Our DFT code, r²SCAN single point with density of states (10 atoms, 147 k-points, 1,176-point k-mesh for the density of states): 25 s on 4 vCPUs (AMD EPYC).", "Our DFT code, r²SCAN+SOC single point with density of states (10 atoms, 147 k-points, 1,176-point k-mesh for the density of states): 24 s on 16 vCPUs (AMD EPYC).", "Together these used 41 vCPU-minutes."]}}